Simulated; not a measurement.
{"title": "Diffusion of Ge through Ti₂AlN, by Al vacancies", "series": ["Ge in conducting nitrides, on a metal's site", "Guests in Ti₂AlN, on the Al site"], "method": "Plane-wave PAW DFT in our DFT code, in a neutral periodic cell of the ideal crystal, of fixed size, at 0 K, with no zero-point energy or spin–orbit coupling. The learned potential PET-OMat-S 1.0 proposed starting structures, and gives none of the values. r²SCAN relaxed them with quicker settings: a 2×2×2 k-mesh, a smearing of 0.2 eV, coarser grids, larger cores for a host's late metals, and plane waves that fade out around 390 eV. r²SCAN's energies are single points at those structures, on a 6×6×5 mesh (interpolated from a coarser one) with that cutoff at 510 eV and a search for lower electronic and magnetic states, and are extrapolated from a smearing of 0.1 eV to none. PBEsol, RPBE and optB86b-vdW gave single points on the coarse mesh, with spin only where r²SCAN has moments and with those structures stretched to each one's own lattice, and take r²SCAN's correction for the mesh.", "search": "The potential found 7 forms and tried 32 paths between them. r²SCAN then made 8 relaxations, screened the saddles that could matter by single points, and made 5 climbing-image elastic bands, from bent starts. No saddle's vibrations were calculated. The search allows one vacancy, within 5.9 Å of the guest, and at most one host atom on a wrong site, so it leaves out clusters of vacancies. This is diffusion through the perfect lattice, while in a real film grain boundaries are often much faster.", "definitions": "The migration barrier is the highest saddle of the lowest path found on which the guest can travel without end, over the defect's lowest form. The pair has to travel as a whole, so the vacancy must also get round the guest, or leave it and come back. A binding energy is positive where the two attract. The activation energies are the highest saddle over the lone guest on its site, with and without the cost of making the vacancy, and hold at low temperature while few guests are paired. But where a vacancy costs less than the binding energy, most guests on these sites are paired in equilibrium, so the one with equilibrium vacancies counts from the pair, and equals the migration barrier. Clusters aren't allowed for. A guest that prefers another sort of site has to pay that difference too. A removed host atom joins its own pure element (hexagonal close-packed Ti; face-centred cubic Al; N₂ gas), so energies for different sites aren't for one equilibrium. A relaxation volume is by how much the defect would swell the crystal at a fixed shape (which the bulk modulus also assumes), and directions are on the conventional cell's three axes.", "known_errors": "Against measurements, the main method's activation energies with equilibrium vacancies, taken at a pure element's chemical potential or midway between the two and not at these records' narrower limits, were 51% off on average (2.25 eV, and at worst 101% too high, for Mo in MoSi₂) for 10 cases in TiC, ZrC, NbC, NiAl, MoSi₂, TiSi₂, CoSi₂ and TiN, and 9 were too high. That misses our mark for the values. The other functionals erred alike. The cell's size and the search's limits explain a part. The rest, which wasn't tested, is probably that real samples are off stoichiometry, and diffuse by clusters of defects or along boundaries. So diffusion in a real film may be many decades faster. The barrier wasn't checked apart from the other terms. In tests, a final mesh 1.6 times as dense moved 9 barriers by 0.01 eV on average (0.4% of their size, and 0.03 eV at most), and 21 vacancies' formation energies by 0.03 eV on average (1.4% of their size, and 0.13 eV at most). Cells of twice the size moved 14 barriers by 0.09 eV on average (3.0% of their size, and 0.39 eV at most), and 12 vacancies' formation energies by 0.07 eV on average (2.3% of their size, and 0.29 eV at most). VASP in our DFT code's place moved 7 barriers by 0.01 eV on average (0.3% of their size, and 0.02 eV at most), and 4 vacancies' formation energies by 0.01 eV on average (0.3% of their size, and 0.02 eV at most). The search can miss a lower path or form. Of 53 routes that a test searched again, twice as hard and with other potentials, 4 ended with a saddle or a resting form over 0.1 eV lower, and 2 with one that much higher, by up to 23% of the barrier. Binding energies are less sure in proportion. The denser mesh moved 7 of them by 0.03 eV on average (9% of their size, and 0.06 eV at most), and the larger cells moved 10 by 0.04 eV (10%, and 0.14 eV at most).", "host": {"name": "Ti₂AlN", "structure": "layered MAX phase", "space_group": "P6_3/mmc (194)", "r²SCAN lattice constants, Å": [2.977, 2.977, 13.621], "r²SCAN bulk modulus, GPa": 167, "supercell": "128 sites, at least 11.91 Å from their images", "formation energy, eV per atom": {"r²SCAN": -1.3, "PBEsol": -1.29, "RPBE": -1.07, "optB86b-vdW": -1.28}, "r²SCAN mean Bader charges, e": {"Ti": 1.36, "Al": -0.84, "N": -1.88}}, "values": {"migration barrier, eV": {"r²SCAN": 0.83, "PBEsol": 0.8, "RPBE": 0.75, "optB86b-vdW": 0.76}, "vacancy's formation energy, eV": {"against pure Al": {"r²SCAN": 3.28, "PBEsol": 3.17, "RPBE": 2.95, "optB86b-vdW": 3.13}}, "activation energy with equilibrium vacancies, eV": {"against pure Al": {"r²SCAN": 3.88, "PBEsol": 3.78, "RPBE": 3.5, "optB86b-vdW": 3.7}}, "binding energy of the lowest pair, eV": {"r²SCAN": 0.22, "PBEsol": 0.19, "RPBE": 0.2, "optB86b-vdW": 0.2}, "activation energy at a fixed concentration of vacancies, eV": {"r²SCAN": 0.6, "PBEsol": 0.61, "RPBE": 0.55, "optB86b-vdW": 0.57}, "r²SCAN binding energy of a pair 5.16 Å apart, partly with the quicker settings, eV": 0.05, "the path's highest hop that moves the guest": {"in which": "the guest moves 2.8 Å", "its top over the lowest pair, eV": {"r²SCAN": 0.57, "PBEsol": 0.61, "RPBE": 0.55, "optB86b-vdW": 0.58}}, "directions": "That barrier is for travel within the (0 0 1) plane or any equivalent. No way in all three dimensions was established. A vacancy that goes further than 5.9 Å from the guest wasn't tried, and might open more directions at that barrier.", "agreement": "r²SCAN, PBEsol, RPBE and optB86b-vdW put the migration barrier from 0.75 to 0.83 eV, a spread of 10% of r²SCAN's value."}, "rates": {"about": "Each is log₁₀ of a rate in s⁻¹, as ν exp(−E/kT) with that functional's energy. ν is 4.2 THz, the frequency in a sine-shaped well of the limiting hop's r²SCAN height, length and mass. That leaves out the entropy and the number of equivalent hops, which can add two or more decades, and an error of 0.1 eV is 0.75 decades at 400 °C.", "one pair's passages over the highest saddle": {"100 °C": {"r²SCAN": 1.5, "PBEsol": 1.8, "RPBE": 2.5, "optB86b-vdW": 2.3}, "400 °C": {"r²SCAN": 6.4, "PBEsol": 6.6, "RPBE": 7.0, "optB86b-vdW": 6.9}, "800 °C": {"r²SCAN": 8.7, "PBEsol": 8.8, "RPBE": 9.1, "optB86b-vdW": 9.0}}}, "the lowest form, in r²SCAN": {"form": "The guest is on a site of Al, 0.09 Å from its centre. Empty site: Al (2.9 Å from the guest).", "guest's nearest atoms' distances, Å": {"Ti": [2.74, 2.74, 2.81, 2.81, 2.84, 2.84], "Al": [2.96, 2.99, 3.05, 3.07, 3.12]}, "guest's Bader charge, e": -1.52, "guest's Bader volume, Å³": 26.0, "guest's moment, μB": 0.01, "relaxation volume, Å³": -2.7, "atoms around the guest (x y z from it, Å)": "Ti -1.43 -0.79 2.20; Ti -1.43 -0.79 -2.20; Ti 1.55 -0.79 -2.20; Ti 1.55 -0.79 2.20; Ti 0.07 1.79 2.20; Ti 0.07 1.79 -2.20; Al -2.96 0.08 0.00; Al 1.53 -2.57 0.00; Al -1.46 2.67 0.00; Al 3.07 0.09 0.00; Al 1.60 2.68 0.00"}, "the highest saddle, in r²SCAN": {"on a hop in which": "an atom of Al moves 2.9 Å", "that atom's nearest atoms' distances, Å": {"Al": [2.57, 2.77], "Ti": [2.63, 2.63, 2.94, 2.94, 3.06, 3.06]}, "guest's nearest atoms' distances, Å": {"Ti": [2.77, 2.77, 2.79, 2.79, 2.83, 2.83], "Al": [2.99, 3.04, 3.05, 3.08, 3.09]}, "guest's moment, μB": 0.0, "relaxation volume, Å³": -0.2, "atoms around the guest (x y z from it, Å)": "Ti -1.50 -0.81 2.18; Ti -1.50 -0.81 -2.18; Ti 1.50 -0.80 2.20; Ti 1.50 -0.80 -2.20; Ti 0.02 1.77 2.20; Ti 0.02 1.77 -2.20; Al 1.51 -2.58 0.00; Al 3.04 0.07 0.00; Al -3.04 0.32 0.00; Al -1.48 2.70 0.00; Al 1.56 2.67 0.00"}, "path": {"about": "Energies here are r²SCAN's with the quicker settings, over form A, which is the lowest with the final ones. These hops can be repeated without end, and each round advances the guest by 2.58 Å along [1 2 0] on average.", "forms": {"A": {"energy, eV": 0.0, "form": "The guest is on a site of Al, 0.09 Å from its centre. Empty site: Al (2.9 Å from the guest)."}, "B": {"energy, eV": 0.19, "form": "The guest is on a site of Al, 0.01 Å from its centre. Empty site: Al (5.1 Å from the guest)."}, "C": {"energy, eV": 0.17, "form": "The guest is on a site of Al, 0.01 Å from its centre. Empty site: Al (5.2 Å from the guest)."}}, "hops": [{"from": "A", "to": "B", "in which": "an atom of Al moves 2.9 Å", "top, eV": 0.82}, {"from": "B", "to": "A", "in which": "an atom of Al moves 2.9 Å", "top, eV": 0.82}, {"from": "A", "to": "C", "in which": "an atom of Al moves 2.85 Å", "top, eV": 0.74}, {"from": "C", "to": "A", "in which": "an atom of Al moves 2.85 Å", "top, eV": 0.74}, {"from": "A", "to": "A", "in which": "the guest moves 2.8 Å", "top, eV": 0.57}]}, "run_times": ["r²SCAN relaxation of the perfect supercell, in our DFT code (128 atoms): 70 s on 16 vCPUs (AMD EPYC).", "r²SCAN single points at the full cutoff, on the fine mesh with a search for lower electronic states, and on the coarse mesh, in our DFT code, 2 runs (127 to 128 atoms): 373 to 1,413 s each on 32 vCPUs (AMD EPYC).", "single points in PBEsol, RPBE, optB86b-vdW, in our DFT code, 2 runs (127 to 128 atoms): 147 to 1,229 s each on 8 vCPUs (AMD EPYC).", "relaxations of a reference crystal or molecule in each functional, in our DFT code, 10 runs (1 to 8 atoms): 6 to 39 s each on 8 vCPUs (AMD EPYC, Intel Xeon).", "a search for forms and paths with the learned potential PET-OMat-S 1.0, which only proposes structures (127 atoms): 301 s on 8 vCPUs (AMD EPYC).", "a stretch of the search for the lowest path, which is many r²SCAN relaxations and elastic bands, in our DFT code (127 atoms): 91 s on one H100.", "r²SCAN single points at the full cutoff, on the fine mesh with a search for lower electronic states, and on the coarse mesh, in our DFT code, 6 runs (127 to 128 atoms): 38 to 101 s each on one H100.", "single points in PBEsol, RPBE, optB86b-vdW, in our DFT code, 2 runs (127 to 128 atoms): 12 to 48 s each on one H100.", "a search for single sites' forms with the learned potential PET-OMat-S 1.0, which only proposes structures, 2 runs (127 to 128 atoms): 67 to 326 s each on 4 vCPUs (AMD EPYC).", "r²SCAN relaxations of one site, in our DFT code, 2 runs (127 to 128 atoms): 101 to 142 s each on 8 vCPUs (AMD EPYC, AMD EPYC 9755)."]}